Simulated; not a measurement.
{"title": "Sn dissolved in NbAl₃", "series": ["Guests in NbAl₃, on the Al site", "Guests in NbAl₃, on the Nb site", "Sn in intermetallic compounds, on a host atom's site"], "method": "Plane-wave PAW DFT in our DFT code, in a neutral periodic cell of the ideal crystal, of fixed size, at 0 K, with no zero-point energy or spin–orbit coupling. The learned potential PET-OMat-S 1.0 proposed starting structures, and gives none of the values. r²SCAN relaxed them with quicker settings: a 2×2×2 k-mesh, a smearing of 0.2 eV, coarser grids, larger cores for a host's late metals, and plane waves that fade out around 390 eV. r²SCAN's energies are single points at those structures, on a 6×6×5 mesh (interpolated from a coarser one) with that cutoff at 390 eV and a search for lower electronic and magnetic states, and are extrapolated from a smearing of 0.1 eV to none. PBEsol, RPBE and optB86b-vdW gave single points on the coarse mesh, with spin only where r²SCAN has moments and with those structures stretched to each one's own lattice, and take r²SCAN's correction for the mesh.", "definitions": "A solution energy is that of putting one guest atom in the crystal, and is positive where that costs energy. The guest comes from white (β) Sn. A removed host atom goes to a reservoir at either of two limits. Each is where the host meets that pure element (body-centred cubic Nb; face-centred cubic Al) or, if that comes first, where the other element's vacancies cost nothing. Each method has its own limits, which are named as in r²SCAN. These are outer bounds, which ignore antisites, the host's other compounds and any that the guest would form. A relaxation volume is by how much the defect would swell the crystal at a fixed shape (which the bulk modulus also assumes), from the cell's pressure. The strain energy is roughly what that swelling would take off the solution energy, and hasn't been taken off. A route's highest saddle includes the making of any vacancy, and so is its activation energy in equilibrium, along its easiest direction. Routes and sites that aren't listed aren't compared, and may be lower.", "known_errors": "These solution energies haven't been checked against measurements. In compounds, activation energies were on average 51% off the measured ones, and 9 of 10 were too high. That misses our mark for the values. In tests, a final mesh 1.6 times as dense moved 9 solution energies by 0.03 eV on average (0.9% of their size, and 0.06 eV at most). Cells of twice the size moved 15 solution energies by 0.05 eV on average (1.4% of their size, and 0.19 eV at most). VASP in our DFT code's place moved 9 solution energies by 0.01 eV on average (0.3% of their size, and 0.03 eV at most).", "host": {"name": "NbAl₃", "structure": "TiAl₃ type", "space_group": "I4/mmm (139)", "r²SCAN lattice constants, Å": [3.835, 3.835, 8.579], "r²SCAN bulk modulus, GPa": 136, "supercell": "108 sites, at least 11.5 Å from their images", "formation energy, eV per atom": {"r²SCAN": -0.48, "PBEsol": -0.42, "RPBE": -0.42, "optB86b-vdW": -0.42}, "r²SCAN mean Bader charges, e": {"Nb": -0.58, "Al": 0.19}, "r²SCAN chemical potentials, in eV from the pure elements'": {"Nb-rich": {"Nb": 0.0, "Al": -0.64}, "Al-rich": {"Nb": -1.93, "Al": 0.0}}}, "sites": {"on the Nb site": {"solution energy, eV": {"against pure Nb": {"r²SCAN": 5.02, "PBEsol": 4.41, "RPBE": 4.4, "optB86b-vdW": 4.46}, "Nb-rich": {"r²SCAN": 5.02, "PBEsol": 4.41, "RPBE": 4.4, "optB86b-vdW": 4.46}, "Al-rich": {"r²SCAN": 3.1, "PBEsol": 2.71, "RPBE": 2.73, "optB86b-vdW": 2.78}}, "agreement": "r²SCAN, PBEsol, RPBE and optB86b-vdW put its value against pure Nb from 4.40 to 5.02 eV, a spread of 12% of r²SCAN's value.", "in r²SCAN": {"guest's nearest atoms' distances, Å": {"Al": [2.79, 2.8, 2.8, 2.81, 2.96, 2.96, 2.96, 2.97, 2.97, 2.97, 2.98, 2.98]}, "guest's Bader charge, e": -0.85, "guest's Bader volume, Å³": 24.4, "guest's moment, μB": 0.0, "relaxation volume, Å³": 12.8, "those distances in the perfect crystal, Å": {"Al": [2.71, 2.71, 2.71, 2.71, 2.88, 2.88, 2.88, 2.88, 2.88, 2.88, 2.88, 2.88]}, "guest's distance from the site, Å": 0.02, "largest move of a host atom, Å": 0.1, "strain energy of the fixed cell, eV": 0.04, "atoms around the guest (x y z from it, Å)": "Al -1.98 -1.97 0.00; Al 1.99 -1.97 0.00; Al -1.97 1.99 0.00; Al 1.99 1.99 0.00; Al 0.01 -2.00 2.19; Al 0.01 -2.00 -2.19; Al -2.00 0.01 2.19; Al -2.00 0.01 -2.19; Al 2.02 0.01 2.18; Al 2.02 0.01 -2.18; Al 0.01 2.02 2.18; Al 0.01 2.02 -2.18"}}, "on the Al site": {"solution energy, eV": {"against pure Al": {"r²SCAN": 0.83, "PBEsol": 0.74, "RPBE": 0.91, "optB86b-vdW": 0.85}, "Nb-rich": {"r²SCAN": 0.19, "PBEsol": 0.17, "RPBE": 0.36, "optB86b-vdW": 0.29}, "Al-rich": {"r²SCAN": 0.83, "PBEsol": 0.74, "RPBE": 0.91, "optB86b-vdW": 0.85}}, "agreement": "r²SCAN, PBEsol, RPBE and optB86b-vdW put its value against pure Al from 0.74 to 0.91 eV, a spread of 20% of r²SCAN's value.", "in r²SCAN": {"guest's nearest atoms' distances, Å": {"Al": [2.79, 2.79, 2.79, 2.79, 2.98, 2.98, 2.98, 2.98], "Nb": [2.89, 2.89, 2.89, 2.89]}, "guest's Bader charge, e": -1.18, "guest's Bader volume, Å³": 24.1, "guest's moment, μB": 0.0, "relaxation volume, Å³": 6.3, "those distances in the perfect crystal, Å": {"Al": [2.71, 2.71, 2.71, 2.71, 2.88, 2.88, 2.88, 2.88], "Nb": [2.88, 2.88, 2.88, 2.88]}, "guest's distance from the site, Å": 0.0, "largest move of a host atom, Å": 0.11, "strain energy of the fixed cell, eV": 0.01, "atoms around the guest (x y z from it, Å)": "Al 1.97 -1.97 0.00; Al -1.97 1.97 0.00; Al -1.97 -1.97 0.00; Al 1.97 1.97 0.00; Nb 0.00 -1.92 2.16; Nb 0.00 1.92 2.16; Nb -1.92 0.00 -2.16; Nb 1.92 0.00 -2.16; Al 1.95 0.00 2.25; Al 0.00 1.95 -2.25; Al -1.95 0.00 2.25; Al 0.00 -1.95 -2.25", "each Wyckoff site's energy over the lowest, with the quicker settings, eV": [["2b", 0.39], ["4d", 0.0]]}}}, "compared": {"Nb-rich": {"lowest of these sites": {"r²SCAN": "Al site", "PBEsol": "Al site", "RPBE": "Al site", "optB86b-vdW": "Al site"}, "each route's highest saddle over the guest on its lowest site, eV": {"by Al vacancies": {"r²SCAN": 2.49, "PBEsol": 2.27, "RPBE": 2.06, "optB86b-vdW": 2.13}}}, "Al-rich": {"lowest of these sites": {"r²SCAN": "Al site", "PBEsol": "Al site", "RPBE": "Al site", "optB86b-vdW": "Al site"}, "each route's highest saddle over the guest on its lowest site, eV": {"by Al vacancies": {"r²SCAN": 3.13, "PBEsol": 2.84, "RPBE": 2.61, "optB86b-vdW": 2.69}}}}, "run_times": ["r²SCAN relaxation of the perfect supercell, in our DFT code (108 atoms): 38 s on 16 vCPUs (AMD EPYC).", "r²SCAN single points at the full cutoff, on the fine mesh with a search for lower electronic states, and on the coarse mesh, in our DFT code, 3 runs (108 atoms): 23 to 27 s each on one H100.", "single points in PBEsol, RPBE, optB86b-vdW, in our DFT code, 3 runs (108 atoms): 9 to 12 s each on one H100.", "relaxations of a reference crystal or molecule in each functional, in our DFT code, 8 runs (1 to 4 atoms): 5 to 50 s each on 8 vCPUs (AMD EPYC, Intel Xeon).", "a search for single sites' forms with the learned potential PET-OMat-S 1.0, which only proposes structures, 2 runs (108 atoms): 50 to 88 s each on 4 vCPUs (AMD EPYC).", "r²SCAN relaxations of one site, in our DFT code, 2 runs (108 atoms): 53 to 93 s each on 8 vCPUs (AMD EPYC 9755)."]}